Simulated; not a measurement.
{"formula": "Rb2VOF5", "space_group": "I4mm", "property": "Bader charges", "method": {"name": "r²SCAN, with Bader's analysis of the density", "program": "our DFT code", "known_error": "In our tests on over 100 crystals, our DFT code's and VASP's mean charges of an element differed by 0.01 e in the median, and by about 0.3 e at most, in perchlorates, where our DFT code's match a calculation with all the electrons."}, "notes": ["Sites are numbered by element in the order of the structure's list, and are given only where an element's atoms differ by 0.05 e or more.", "A Bader charge is not an oxidation state: in a salt it's usually smaller, and in an alloy it also counts how the atoms share the space.", "Our own script averages the atoms' charges, and gives any maximum of the density on a bond between two like atoms of a non-metal or metalloid to those atoms.", "The remaining notes are on the crystal's structure and ground state.", "In a chromate or an alkali metal's vanadate, the gap in r²SCAN can be too wide, as four were by 15 to 23% in our tests."], "values": {"mean_charges_e": {"Rb": 0.92, "V": 2.49, "O": -0.83, "F": -0.7}, "charges_of_unlike_sites_e": {"F1": -0.77, "F2": -0.68}, "mean_basin_volumes_Å3": {"Rb": 25.1, "V": 5.9, "O": 16.5, "F": 15.8}}, "structure": {"cell": {"a": 5.95, "c": 8.766}, "sites": [["Rb", "4b", 0, 0.5, 0], ["V", "2a", 0, 0, 0.2395], ["O", "2a", 0, 0, 0.0555], ["F", "2a", 0, 0, 0.4647], ["F", "8c", 0.2171, 0.2171, 0.2604]], "relaxed_in": "r²SCAN", "starting_structure": "a calculated one from the Alexandria database"}, "ground_state": {"method": "r²SCAN", "program": "our DFT code", "energy_above_hull_meV_per_atom": 0, "magnetic_order": "none"}, "notes_on_the_results": {"notes": ["The basins leave out 2% of the cell, where the density is under 0.001 electrons per bohr³."]}, "run_times": {"this_property": ["Our DFT code, r²SCAN single point with Bader charges (9 atoms, 245 k-points): 8 s on 4 vCPUs (Intel Xeon)."]}}